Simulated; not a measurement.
{"formula": "Nb6CoRu", "space_group": "Pm-3", "property": "relaxed structure and formation energy", "method": {"name": "r²SCAN", "program": "dft", "known_error": "On magnetic metals in our tests, it missed measured formation enthalpies by 0.08 eV per atom and volumes by 2% on average. Its competing phases and elements may have used any of our builds. Put on one zero, their energies agreed within 0.13 meV per atom in nine of ten, but about one magnetic run in fifty ended in another state."}, "notes": ["A learned potential took the relaxation's first steps, and DFT finished it. No distortion of lower symmetry was looked for, except any that an order of spins or orbitals brings, so the crystal may be unstable against one.", "The hull is built from a list of measured and predicted phases of these elements, in the same method. Most of those were relaxed by a learned potential and then loosely by DFT, which in a few left the potential's cell as it was.", "In our tests the cohesive energies of 22 transition metals missed by 0.4 eV per atom on average, and a compound carries its elements' errors in proportion.", "The states at the Fermi level are averaged over about 0.1 eV.", "The formation energy is relative to bcc Nb, ferromagnetic fcc Co (lower in r²SCAN than its usual form) and hcp Ru.", "Our list of phases has no other structure of this formula, so none was compared.", "r²SCAN puts the magnetic metals Cr, Fe and Co too low in energy beside many of their compounds, so one that has been made can seem unstable, most of all where that element is among its competing phases. In our tests, the formation energies of CoSb, Co₂P, Zr₂Co, HfCo₂, FeGe, FeSi and Cr₃Si lay about 0.1 to 0.2 eV per atom above measured ones, but those of Pt's alloys with Cr or Fe (CrPt₃, FePt, FePt₃ and Fe₃Pt) lay about as far below.", "r²SCAN can give a metal moments that are too large, or that the real one lacks, and can choose the wrong order."], "structure": {"cell": {"a": 5.11}, "sites": [["Nb", "6f", 0.25, 0, 0.5], ["Co", "1a", 0, 0, 0], ["Ru", "1b", 0.5, 0.5, 0.5]], "relaxed_in": "r²SCAN", "before_relaxation": {"source": "a guess, made by putting other elements into a structure that a learned potential had relaxed, and scaling its cell", "space_group": "Pm-3", "cell": {"a": 5.125}, "sites": [["Nb", "6f", 0.2504, 0, 0.5], ["Co", "1a", 0, 0, 0], ["Ru", "1b", 0.5, 0.5, 0.5]]}}, "values": {"formation_energy_eV_per_atom": -0.124, "energy_above_hull_meV_per_atom": 41, "cohesive_energy_eV_per_atom": 6.33, "band_gap_eV": 0.0, "states_at_fermi_level_per_eV_per_atom": 0.69, "unenhanced_sommerfeld_coefficient_mJ_per_K2_per_mol_of_atoms": 1.62, "density_g_per_cm3": 8.93, "volume_Å3_per_atom": 16.68, "magnetic_order": "antiferromagnetic", "kind_of_order_is_decided_in_this_method": true, "net_moment_μB_per_formula_unit": 0.0, "dimensions_of_bonding": 3, "is_polar": false, "nearest_neighbours_Å": {"Nb–Nb": 2.55, "Nb–Co": 2.86, "Nb–Ru": 2.86}, "neighbours": {"Nb": "10 Nb (1 at 2.55, 1 at 2.56 and 8 at 3.13 Å), 2 Ru at 2.86 Å and 2 Co at 2.86 Å", "Co": "12 Nb at 2.86 Å [icosahedron]", "Ru": "12 Nb at 2.86 Å [icosahedron]"}, "lowest_mixture_of_other_formulas": [{"formula": "Nb7Ru", "space_group": "I4/mmm", "share_of_atoms": 0.5, "formation_energy_eV_per_atom": -0.143, "structure_is_from": "Alexandria"}, {"formula": "NbCo", "space_group": "Pm-3m", "share_of_atoms": 0.25, "formation_energy_eV_per_atom": -0.127, "structure_is_from": "the Materials Project"}, {"formula": "Nb3Ru", "space_group": "P4/mmm", "share_of_atoms": 0.25, "formation_energy_eV_per_atom": -0.247, "structure_is_from": "OQMD"}], "energy_above_that_mixture_meV_per_atom": 41}, "run_times": {"relaxation_and_ground_state": ["The learned potential PET-OMat, first guess at the structure, which DFT may not use (8 atoms): 7 s on 4 vCPUs (Intel Xeon).", "r²SCAN single point, 5 runs: from 7 s (8 atoms, 432 k-points, light settings) to 21 s (16 atoms, 6×6×6 k-mesh, spin-polarised, light settings) on 4 vCPUs (AMD EPYC), summing to 70 s.", "r²SCAN single point, 4 runs (16 atoms, spin-polarised): from 11 s (216 k-points, light settings) to 25 s (320 k-points) on 16 vCPUs (AMD EPYC), summing to 68 s.", "r²SCAN relaxation, 2 runs (spin-polarised, 4 steps): 8 s (8 atoms, 250 k-points) and 21 s (16 atoms, 144 k-points) on 16 vCPUs (AMD EPYC).", "r²SCAN single point with band energies (16 atoms, 320 k-points, bands at 154 k-points, spin-polarised): 56 s on 16 vCPUs (AMD EPYC).", "Together these used 46 vCPU-minutes."]}}